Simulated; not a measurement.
{"formula": "PbHg2S2I2", "space_group": "P4/mbm", "property": "band gap under pressure", "method": {"name": "r²SCAN+rVV10, from cells of slightly less and more volume with the shape and atoms relaxed, at 0 K", "program": "dft", "known_error": "In our tests of r²SCAN on nine mostly stiff crystals without moments, the gap's dE/d ln V was on average 1.0 eV from the measured one and its dE/dP 7 meV per GPa, though a soft crystal's error per GPa can be many times that."}, "notes": ["The slopes leave out spin–orbit coupling, which can change them.", "The remaining notes are on the crystal's structure and ground state.", "Without spin–orbit coupling, the gap in r²SCAN+rVV10 of a compound of Pb, Bi or Po can be far wider than the real one, as it is in PbTe and Bi₂Te₃.", "With spin–orbit coupling a gap in r²SCAN+rVV10 is usually too narrow, so it needn't be nearer the real one than the gap without."], "caution": "The crystal's structure or ground state is in some doubt; see the notes after the results.", "values": {"gap_slope_with_pressure_meV_per_GPa": -147, "gap_slope_with_log_volume_eV": 4.89, "least_direct_gap_slope_with_log_volume_eV": 3.6, "hydrostatic_bulk_modulus_GPa": 33.3}, "structure": {"cell": {"a": 13.591, "c": 4.593}, "sites": [["Pb", "4g", 0.1339, 0.6339, 0], ["Hg", "8j", 0.0873, 0.1677, 0.5], ["S", "8j", 0.0743, 0.7627, 0.5], ["I", "2a", 0, 0, 0], ["I", "2c", 0, 0.5, 0.5], ["I", "4g", 0.3086, 0.8086, 0]], "relaxed_in": "r²SCAN+rVV10", "starting_structure": "a calculated one from the Materials Project"}, "ground_state": {"method": "r²SCAN+rVV10", "program": "dft", "energy_above_hull_meV_per_atom": 0, "band_gap_eV": 1.8, "band_gap_with_spin_orbit_eV": 1.44, "magnetic_order": "none"}, "notes_on_the_results": {"notes": ["With 2% less and more volume (steps of 0.02 in ln V), and the shape and atoms relaxed, the pressure changes by +0.71 and −0.63 GPa, which is a bulk modulus of 33.3 GPa. Each 1% of volume changes a by 0.28% and c by 0.45%.", "The r²SCAN+rVV10 gap changes by −97 meV when squeezed and by +99 meV when stretched, so dE/d ln V is 4.89 eV and dE/dP is −146.7 meV per GPa.", "The least direct gap changes by −69 meV when squeezed and by +75 meV when stretched, so its dE/d ln V is 3.60 eV and its dE/dP is −108.2 meV per GPa.", "The remaining notes are on the crystal's structure and ground state.", "The ground state's band edges weren't searched for again with spin–orbit coupling, so its gap with that may be too wide."]}, "run_times": {"this_property": ["r²SCAN+rVV10 relaxation in a fixed cell, 5 runs (28 atoms, 72 k-points): from 14 s (1 step) to 74 s (5 steps) on 16 vCPUs, summing to 3.3 min.", "r²SCAN+rVV10 single point with band energies, 3 runs (28 atoms, 12 k-points): from 15 s (bands at 12 k-points) to 23 s (bands at 11 k-points) on 16 vCPUs (Intel Xeon), summing to 56 s.", "Together these used 67 vCPU-minutes."]}}